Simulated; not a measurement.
{"formula": "PrO(NO3)", "space_group": "Aem2", "property": "refractive index and optical absorption", "method": {"name": "r²SCAN+rVV10 by independent particles, moved to HSE06's gap, without excitons, local fields, phonons or spin–orbit coupling", "program": "our DFT code", "known_error": "We have no test with 4f electrons held in the core, and in our tests on 54 other crystals with direct gaps over 1.2 eV, it missed the refractive index measured below the gap by 3% on average."}, "notes": ["Local fields would lower the index and the absorption most for light polarised perpendicular to its layers. In our tests on four layered semiconductors, that index less the one within the layers was 0.2 to 0.6 too high, so a large birefringence may be half the real one, and a small one many times too small or of the wrong sign. The 4f electrons of Pr are held in the core, so every transition from or to them is missing, and the real crystal can absorb light below these onsets.", "The nitrate ion also absorbs light near 4.1 eV, by an excitation within the ion, which a band gap leaves out (in water at 303 nm: Holliman et al., 2017, Sci. Rep. 7, 11105).", "Coordinates of k are in the reciprocal axes of the conventional cell.", "The remaining notes are on the crystal's structure and ground state.", "Pr is calculated as trivalent, with its 4f electrons held in the core, so their moment and levels are left out. Its PAW file is pslibrary's, regenerated with an added f projector that was set by agreement with VASP.", "Pr's filled 4f level can really lie above the anions' bands, and narrow the gap greatly.", "The gap in r²SCAN+rVV10 is usually too narrow, unless a real 4f level lies inside it."], "caution": "The crystal's structure or ground state is in some doubt; see the notes after the results.", "values": {"refractive_index_at_long_wavelengths": 1.83, "electronic_permittivity": 3.36, "refractive_index_at_589_nm": 1.86, "refractive_index_at_589_nm_by_polarisation": {"along a": 1.86, "along b": 1.92, "along c": 1.81}, "birefringence_at_long_wavelengths": 0.103, "birefringence_at_589_nm": 0.113, "abbe_number": 38, "onset_of_direct_absorption_at_1_per_μm_eV": 5.07, "onset_above_band_gap_eV": 0.39, "onset_of_direct_absorption_at_10_per_μm_eV": 6.09, "direct_absorption_at_589_nm_per_μm": 0, "efficiency_of_an_ideal_solar_cell_0.5_μm_thick_by_direct_absorption_percent": 0.0}, "structure": {"cell": {"a": 9.339, "b": 5.772, "c": 5.826}, "sites": [["Pr", "4c", 0.13, 0.25, 0], ["N", "4c", 0.3592, 0.25, 0.3952], ["O", "4a", 0, 0, 0.2413], ["O", "4c", 0.4614, 0.25, 0.5188], ["O", "8d", 0.2999, 0.0631, 0.3228]], "relaxed_in": "r²SCAN+rVV10", "starting_structure": "a calculated one, made by putting other elements into a structure from the Materials Project or the Crystallography Open Database and relaxing it with the learned potential PET-OMat"}, "ground_state": {"method": "r²SCAN+rVV10", "program": "our DFT code", "energy_above_hull_meV_per_atom": 37, "magnetic_order_without_4f_moments": "none"}, "notes_on_the_results": {"notes": ["Every transition is moved up by 1.34 eV, which makes the least direct gap 4.84 eV, as in HSE06. The band gap in HSE06 is 4.68 eV, and without phonons nothing is absorbed between the two.", "The transition across r²SCAN+rVV10's least direct gap, at the zone-boundary point k = (0.5, 0, 1), is forbidden or nearly so: its Kane energy 2|p|²/m is under 0.01 eV. The first transition at that point whose mean Kane energy is 1 eV or more lies 1.33 eV higher.", "Some polarisation reaches 1 per μm at 4.98 eV, and at 5.11 eV all of them do, a spread of 0.14 eV. By axis, it is first reached at 5.11 eV along a, 4.98 eV along b and 5.11 eV along c.", "Up to 12 eV, the mean ε₂, smoothed by 0.1 eV, has peaks of 4.0 at 7.1 eV, 2.9 at 8.3 eV, 3.9 at 9.5 eV and 4.2 at 11.2 eV.", "The mean indices, the absorption, its onsets and the efficiency are from n and k averaged over the three principal polarisations, whose permittivities are the eigenvalues of the complex tensor. The electronic permittivity is the mean of those eigenvalues in the static limit, and so needn't be the mean index squared.", "The onsets share the error of HSE06's gap. In our tests on crystals other than halides to which it gave 4 to 6 eV, HSE06 missed 14 measured band gaps by 0.4 eV on average, nearly always too narrow, and 28 edges of absorption by as much, either way.", "The remaining notes are on the crystal's structure and ground state.", "The crystal lies 37 meV per atom above another structure of this formula, one built by analogy with a form of YNO₄, in space group Pcca."]}, "run_times": {"this_property": ["Our DFT code, HSE06 single point with band energies (12 atoms, 36 k-points, bands at 6 k-points): 51 s on 16 vCPUs (Intel Xeon).", "Our DFT code, r²SCAN+rVV10 single point with independent-particle optics, 2 runs (12 atoms, 100 k-points): 35 s (1 k-point for the optics, 29 empty bands) and 2.7 min (45 empty bands, k·p interpolation between the k-points) on 4 vCPUs (Intel Xeon).", "Together these used 27 vCPU-minutes."]}}